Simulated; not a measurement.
{"formula": "MnIr2Te6", "space_group": "C2/m", "property": "surface energy and work function", "of": {"face": "(0 0 1)", "termination": "half a plane of Mn, with Te at 1.17 Å beneath it as cut"}, "method": {"name": "r²SCAN on a slab", "program": "dft", "known_error": "In our r²SCAN tests on four faces of Fe and Ni, work functions were 0.25 to 1.0 eV too low, and Fe's mean surface energy matched measurement; other magnets' are untested."}, "notes": ["The slab was started in the crystal's magnetic order, and no other was tried at the face.", "The surface stress is rough: in our test on one face of a metal, it went from 0.8 to 1.9 N/m with the mesh and the thickness.", "The moments are sizes, for each element's outermost atoms, however deep those lie. Each is within a sphere whose radius is about 0.4 of its atom's shortest bond, so a change in that bond at the face changes the value by that alone.", "The cut leaves half of one plane on each side, and a face that ends in a whole plane can have very different values.", "The cut breaks 7.4 Mn–Te (2.69 to 2.75 Å) bonds per nm², for the two new faces together.", "The slab is bare and stoichiometric. A learned potential (PET-OMat) chose its cut and starting positions, from which r²SCAN relaxed it. A reconstruction may have been missed, and no other thickness was tried.", "The values leave out spin–orbit coupling.", "The remaining notes are on the crystal's structure and ground state.", "r²SCAN can give a metal moments that are too large, or that the real one lacks, and can choose the wrong order."], "caution": "Some of these results are doubtful; see the notes after them.", "structure": {"cell": {"a": 20.125, "b": 4.025, "c": 5.591, "beta": 90.53}, "sites": [["Mn", "2a", 0, 0, 0], ["Ir", "4i", 0.3387, 0, 0.517], ["Te", "4i", 0.121, 0, 0.2091], ["Te", "4i", 0.2178, 0, 0.7271], ["Te", "4i", 0.4532, 0, 0.2894]], "relaxed_in": "r²SCAN", "starting_structure": "a calculated one from the Open Quantum Materials Database", "slab": {"atoms": 36, "thickness_A": 11.2, "surface_cell": {"a": 4.03, "b": 20.13, "gamma": 90.0}}}, "values": {"surface_energy_J_per_m2": 0.24, "work_function_eV": 5.0, "tensile_surface_stress_averaged_over_directions_N_per_m": 0.1, "outer_atoms_move_out_from_slab_middle_A": {"Mn": -2.4}, "moment_within_spheres_of_topmost_atoms_μB": {"Mn": 3.87}, "their_moment_within_spheres_in_the_crystal_μB": {"Mn": 3.7}}, "ground_state": {"method": "r²SCAN", "program": "dft", "energy_above_hull_meV_per_atom": 60, "magnetic_order": "ferromagnetic"}, "notes_on_the_results": {"notes": ["Relaxing forms new Mn–Te bonds of 2.79 Å in place of severed ones.", "It moves Mn atoms by up to 2.4 Å, so the values are of a face that has rearranged, and may no longer end as it was cut.", "The atoms of so soft a crystal can stay where the learned potential left them, with forces under the limit, so the outer atoms' moves are unsure."]}, "run_times": {"this_property": ["The learned potential PET-OMat, first guess at the structure, which DFT may not use (9 atoms): 15 s on 4 vCPUs (Intel Xeon).", "The learned potential PET-OMat, screening and relaxations of candidate slabs, 3 runs (at most 96 atoms): from 28 s (1 face) to 4.0 min (17 faces) on 16 vCPUs, summing to 4.9 min.", "r²SCAN relaxation in a fixed cell, 3 runs (spin-polarised, cell with vacuum): from 35 s (18 atoms, 63 k-points, 5 steps) to 3.0 min (54 atoms, 14 k-points, 6 steps) on 16 vCPUs (AMD EPYC), summing to 5.5 min.", "r²SCAN single point, 6 runs (spin-polarised): from 45 s (18 atoms, 140 k-points, cell with vacuum) to 4.9 min (54 atoms, 30 k-points, cell with vacuum) on 16 vCPUs, summing to 14 min.", "Together these used 6.6 vCPU-hours.", "These runs were for 3 cuts of its faces together."]}}